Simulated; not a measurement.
{"formula": "Hf2Ni2AlBi", "space_group": "I-42d", "property": "band gap", "method": {"name": "HSE06, without phonons or spin–orbit coupling, but for the values that name the coupling", "program": "dft", "known_error": "In our tests on eight compounds of Cr, Fe, Co or Ni without moments, HSE06's gap was always wider than the measured one, by 0.5 to 2.3 eV, about as much as it lay above plain r²SCAN's."}, "notes": ["The change that spin–orbit coupling makes to the gap is from HSE06 made self-consistent with it."], "values": {"band_gap_eV": 0.52, "gap_type": "direct", "valence_top_at": "Γ", "conduction_bottom_at": "Γ", "least_direct_gap_eV": 0.52, "band_gap_with_spin_orbit_eV": 0.48, "least_direct_gap_with_spin_orbit_eV": 0.48}, "structure": {"cell": {"a": 6.054, "c": 12.095}, "sites": [["Hf", "8c", 0, 0, 0.242], ["Ni", "8d", 0.2377, 0.25, 0.125], ["Al", "4a", 0, 0, 0], ["Bi", "4b", 0, 0, 0.5]], "relaxed_in": "r²SCAN", "starting_structure": "a calculated one from the Open Quantum Materials Database"}, "ground_state": {"method": "r²SCAN", "program": "dft", "energy_above_hull_meV_per_atom": 4, "band_gap_eV": 0.55, "band_gap_with_spin_orbit_eV": 0.49, "magnetic_order": "none"}, "notes_on_the_results": {"notes": ["The coupling changes the ground state's gap by at most a third, and on average narrows its direct gaps by under a third of the least one, so the bands are taken not to be inverted by it."]}, "run_times": {"this_property": ["HSE06 single point with band energies (12 atoms, 75 k-points, bands at 6 k-points): 47 s on 16 vCPUs (AMD EPYC).", "HSE06+SOC single point (12 atoms, 75 k-points): 3.4 min on 32 vCPUs (AMD EPYC).", "Together these used 2.0 vCPU-hours."]}}